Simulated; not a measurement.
{"formula": "VPd5Cu4", "space_group": "Pmma", "property": "electric field gradients and quadrupole couplings", "method": {"name": "r²SCAN", "program": "our DFT code", "known_error": "In our tests on 74 crystals, none a known magnet or with a U, 83 quadrupole couplings lay typically 10% from the measured ones, but small ones can be far off, and in four salts with nearly degenerate d orbitals Fe's Mössbauer splittings were mostly 1.6 to 3 times too large."}, "notes": ["The gradients are for atoms at rest. Vzz is the tensor's principal value of largest size. A coupling is the size of eQVzz/h, for the isotope's tabulated quadrupole moment Q (Stone, IAEA, INDC(NDS)-0833, 2021). A site's number counts its element's sites in the structure's order.", "The gradients are those of the magnetic state, whose order, uneven filling of the orbitals or slight distortion can give a site a gradient or an asymmetry that the structure's symmetry forbids. Where it makes a site's atoms differ, the largest is given. An NQR line leaves out the hyperfine field of that order, which would split it.", "The remaining notes are on the crystal's structure and ground state.", "r²SCAN can give a metal moments that are too large, or that the real one lacks, and can choose the wrong order."], "caution": "Some of these results are doubtful; see the notes after them.", "values": {"sites": {"V": {"Vzz_1e21_V_per_m2": 1.97, "asymmetry": 0.34, "isotope": "51V", "quadrupole_coupling_size_MHz": 2.47, "highest_NQR_line_MHz": 0.524}, "Pd1": {"Vzz_1e21_V_per_m2": -1.21, "asymmetry": 0.09, "isotope": "105Pd", "quadrupole_coupling_size_MHz": 19.3, "highest_NQR_line_MHz": 5.79}, "Pd2": {"Vzz_1e21_V_per_m2": -4.65, "asymmetry": 0.06, "isotope": "105Pd", "quadrupole_coupling_size_MHz": 74.2, "highest_NQR_line_MHz": 22.2}, "Pd3": {"Vzz_1e21_V_per_m2": -0.72, "asymmetry": 0.3, "isotope": "105Pd", "quadrupole_coupling_size_MHz": 11.5, "highest_NQR_line_MHz": 3.39}, "Cu1": {"Vzz_1e21_V_per_m2": 1.5, "asymmetry": 0.02, "Vzz_axis": "along b (towards a neighbouring Cu)", "isotope": "63Cu", "quadrupole_coupling_size_MHz": 8.0, "highest_NQR_line_MHz": 4.0}, "Cu2": {"Vzz_1e21_V_per_m2": 0.17, "asymmetry": 0.8, "Vzz_axis": "along b (towards a neighbouring Cu)", "isotope": "63Cu", "quadrupole_coupling_size_MHz": 0.879, "highest_NQR_line_MHz": 0.485}}}, "structure": {"cell": {"a": 4.331, "b": 14.206, "c": 4.387}, "sites": [["V", "2e", 0.25, 0, 0.2128], ["Pd", "2f", 0.25, 0.5, 0.7186], ["Pd", "4k", 0.25, 0.1026, 0.7133], ["Pd", "4k", 0.25, 0.3011, 0.7162], ["Cu", "4k", 0.25, 0.2042, 0.2086], ["Cu", "4k", 0.25, 0.4012, 0.2131]], "relaxed_in": "r²SCAN", "starting_structure": "a calculated one from the Alexandria database"}, "ground_state": {"method": "r²SCAN", "program": "our DFT code", "energy_above_hull_meV_per_atom": 23, "magnetic_order": "antiferromagnetic"}, "notes_on_the_results": {"notes": ["At Cu2, a coarser mesh of k-points changes the gradient by 20%.", "By Löwdin's projections, Cu1's d orbitals hold 9.78 electrons, and dxy + dx²−y² − (dxz + dyz)/2 − dz² is +0.03, with z along the axis of Vzz; Cu2's d orbitals hold 9.78 electrons, and dxy + dx²−y² − (dxz + dyz)/2 − dz² is 0.00, with z along the axis of Vzz. These counts move charge from anions to cations, so they compare only between sites with like neighbours, and to about 0.03 electron. A positive imbalance makes Vzz more positive, but uneven p orbitals, which aren't counted, often outweigh it.", "The gradient at Pd1, Pd2 and Pd3 is what is left of large parts that cancel. In our repeats of gradients over 0.3 × 10²¹ V/m² that passed our other checks, our DFT code's and VASP's sizes differed by over a quarter at 3 of 36 sites of Pd and 12 of 55 of Pt.", "At V, Pd1, Pd2 and Pd3, a coarser mesh of k-points may change the gradient by up to a quarter, or by 0.04 × 10²¹ V/m² where it is small.", "Where the asymmetry is near 1, Vzz's sign and axis say little.", "The remaining notes are on the crystal's structure and ground state.", "The crystal's relaxation began in space group P4/mmm with 10 atoms in the primitive cell, and didn't keep that symmetry.", "Against the structure on which the magnetic orders were first compared, the lowest one's relaxation strains the crystal by up to 3.0% and shifts atoms by up to 0.18 Å."]}, "run_times": {"this_property": ["Our DFT code, r²SCAN single point with electric field gradients, 2 runs (40 atoms, spin-polarised): 1.7 min (120 k-points) and 1.7 min (180 k-points) on 16 vCPUs (AMD EPYC).", "Our DFT code, r²SCAN single point (40 atoms, 256 k-points, spin-polarised): 3.8 min on 16 vCPUs (AMD EPYC).", "Together these used 1.9 vCPU-hours."]}}